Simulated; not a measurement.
{"formula": "MgZr4C2Bi", "space_group": "P-6m2", "property": "Bader charges", "method": {"name": "r²SCAN, with Bader's analysis of the density", "program": "our DFT code", "known_error": "In our tests on over 100 crystals, our DFT code's and VASP's mean charges of an element differed by 0.01 e in the median, and by about 0.3 e at most, in perchlorates, where our DFT code's match a calculation with all the electrons."}, "notes": ["Sites are numbered by element in the order of the structure's list, and are given only where an element's atoms differ by 0.05 e or more.", "A Bader charge is not an oxidation state: in a salt it's usually smaller, and in an alloy it also counts how the atoms share the space.", "Our own script averages the atoms' charges, and gives any maximum of the density on a bond between two like atoms of a non-metal or metalloid to those atoms.", "Electrons between the atoms, as in an electride, count as an atom's unless the density has a maximum there.", "The values leave out spin–orbit coupling."], "caution": "Some of these results are doubtful; see the notes after them.", "values": {"mean_charges_e": {"Mg": null, "Zr": 1.36, "C": -2.26, "Bi": -0.89}, "charges_of_unlike_sites_e": {"Zr1": 1.57, "Zr2": 1.15}, "mean_basin_volumes_Å3": {"Mg": 15.4, "Zr": 17.0, "C": 15.3, "Bi": 30.0}, "electrons_outside_the_atoms_per_formula_unit": null}, "structure": {"cell": {"a": 3.397, "c": 15.229}, "sites": [["Mg", "1a", 0, 0, 0], ["Zr", "2g", 0, 0, 0.3377], ["Zr", "2h", "1/3", "2/3", 0.1773], ["C", "2i", "2/3", "1/3", 0.2577], ["Bi", "1d", "1/3", "2/3", 0.5]], "relaxed_in": "r²SCAN", "starting_structure": "a calculated one from the Open Quantum Materials Database"}, "ground_state": {"method": "r²SCAN", "program": "our DFT code", "energy_above_hull_meV_per_atom": 78, "magnetic_order": "none"}, "notes_on_the_results": {"notes": ["The density has maxima away from the nuclei, whose 0.81 electrons per formula unit belong to no atom.", "Some are so faint that a small change of the density could remove them. Mg has +0.79 e with them and about −0.02 without, so its charge is not settled.", "The basins leave out 5% of the cell, where the density is under 0.001 electrons per bohr³ or belongs to no atom."]}, "run_times": {"this_property": ["Our DFT code, r²SCAN single point with Bader charges (8 atoms, 900 k-points): 36 s on 4 vCPUs (AMD EPYC)."]}}